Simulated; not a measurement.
{"formula": "Ba3Sr3Sb2P4", "space_group": "P-62m", "property": "Bader charges", "method": {"name": "r²SCAN+rVV10, with Bader's analysis of the density", "program": "our DFT code", "known_error": "In our tests on over 100 crystals, our DFT code's and VASP's mean charges of an element differed by 0.01 e in the median, and by about 0.3 e at most, in perchlorates, where our DFT code's match a calculation with all the electrons."}, "notes": ["A Bader charge is not an oxidation state: in a salt it's usually smaller, and in an alloy it also counts how the atoms share the space.", "Our own script averages the atoms' charges, and gives any maximum of the density on a bond between two like atoms of a non-metal or metalloid to those atoms.", "The values leave out spin–orbit coupling.", "The remaining notes are on the crystal's structure and ground state.", "Without spin–orbit coupling, a narrow gap in r²SCAN+rVV10 of a compound of Sb, Te, Hg or Tl can be too wide as well as too narrow.", "With spin–orbit coupling a gap in r²SCAN+rVV10 is usually too narrow, so it needn't be nearer the real one than the gap without."], "structure": {"cell": {"a": 8.475, "c": 6.476}, "sites": [["Ba", "3f", 0.3776, 0, 0], ["Sr", "3g", 0.6697, 0, 0.5], ["Sb", "2e", 0, 0, 0.2197], ["P", "4h", "1/3", "2/3", 0.3216]], "relaxed_in": "r²SCAN+rVV10", "starting_structure": "a calculated one from the Open Quantum Materials Database"}, "values": {"mean_charges_e": {"Ba": 1.31, "Sr": 1.4, "Sb": -1.32, "P": -1.37}, "mean_basin_volumes_Å3": {"Ba": 30.8, "Sr": 21.0, "Sb": 49.0, "P": 37.4}}, "ground_state": {"method": "r²SCAN+rVV10", "program": "our DFT code", "energy_above_hull_meV_per_atom": 35, "magnetic_order": "none"}, "run_times": {"this_property": ["Our DFT code, r²SCAN+rVV10 single point with Bader charges (12 atoms, 150 k-points): 37 s on 4 vCPUs (AMD EPYC)."]}}